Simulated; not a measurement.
{"formula": "TiPd5In2", "space_group": "I4/mmm", "property": "orbital make-up of the electronic states", "method": {"name": "r²SCAN, with Löwdin's projections of the states", "program": "our DFT code", "known_error": "In our tests on 61 crystals, our DFT code and VASP agreed within 0.05 eV on a centre and 1 point on a share nine times in ten, but another choice of orbitals often changes a share by 10 to 60% of itself, and typically moves a centre by 0.1 eV, or by 0.3 for an early metal's d and 0.7 for a metal's p."}, "notes": ["Our DFT code projects the states on free atoms' orbitals, made orthogonal by Löwdin's method, and our own script averages over energy, so counts and shares are approximate.", "A shell's centre is the mean energy of the middle 80% of its filled states, over all its element's atoms, and its marks are the means around their 10% and 90% points. Its count includes its share of the bonds, so a formally empty shell has one too.", "Energies are from the Fermi level, and states are counted down to −12 eV, or −17 for Ti 3d, In 5s and In 5p. A shell may have gaps between its marks, so its centre is a mean and needn't be a level. Weight in a distant band can pull a mark far out, and the centre too.", "Densities of states are of both spins, and are converged to about 5%, except beside narrow peaks and in dips. Those at the Fermi level are averaged over about 0.1 eV, so beside a steep edge they take in its tail.", "The rest of the states lies in shells that aren't named, such as most elements' outer s, or in no orbital, as between the atoms. Most metals' empty p shells aren't projected on, so their neighbours' counts and shares take in part of that weight.", "These states are calculated without spin–orbit coupling, which would split In 5p."], "structure": {"cell": {"a": 4.12, "c": 15.151}, "sites": [["Ti", "2a", 0, 0, 0], ["Pd", "2b", 0, 0, 0.5], ["Pd", "8g", 0, 0.5, 0.1198], ["In", "4e", 0, 0, 0.2555]], "relaxed_in": "r²SCAN", "starting_structure": "a calculated one from the Alexandria database"}, "values": {"filled_shells": {"Ti 3d": {"electrons_per_atom": 2.6, "centre_eV": -2.53, "lower_mark_eV": -4.9, "upper_mark_eV": -0.5}, "Pd 4d": {"electrons_per_atom": 9.3, "centre_eV": -3.36, "lower_mark_eV": -5.0, "upper_mark_eV": -1.6}, "In 5s": {"electrons_per_atom": 1.0, "centre_eV": -6.75, "lower_mark_eV": -9.7, "upper_mark_eV": -2.1}, "In 5p": {"electrons_per_atom": 2.2, "centre_eV": -4.09, "lower_mark_eV": -8.1, "upper_mark_eV": -0.7}}, "states_at_the_fermi_level_per_eV_per_atom": 0.26, "mean_states_per_eV_per_atom_in_ranges_from_the_fermi_level": {"−1.5 to 0 eV": 0.57, "−0.3 to 0 eV": 0.28, "0 to 0.3 eV": 0.3, "0 to 1.5 eV": 0.8}, "shares_at_the_fermi_level_percent": {"Pd 4d": 32, "In 5p": 27, "Ti 3d": 25, "In 5s": 3, "the rest": 14}, "states_at_the_fermi_level_per_eV_per_atom_of_its_element": {"Ti 3d": 0.51, "Pd 4d": 0.13, "In 5s": 0.031, "In 5p": 0.27}}, "ground_state": {"method": "r²SCAN", "program": "our DFT code", "energy_above_hull_meV_per_atom": 56, "magnetic_order": "none"}, "notes_on_the_results": {"notes": ["Within 1.5 eV of the Fermi level the density of states, per eV and atom and averaged over about 0.1 eV, is highest (1.28) at +0.65 eV. It stays above half of that from +0.53 to +1.48 eV. Within 1.5 eV of the Fermi level it is lowest (0.25) at −0.05 eV."]}, "run_times": {"this_property": ["Our DFT code, r²SCAN single point with density of states (8 atoms, 9×9×9 k-mesh, 17×17×17 k-mesh for the density of states): 20 s on 16 vCPUs (AMD EPYC)."]}}